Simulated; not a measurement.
{"formula": "RbCoF3", "space_group": "Pm-3m", "property": "a calculation that gave no result", "of": "the optical frequencies, with the atoms that move in each", "method": {"name": "lattice dynamics at Γ, starting from the crystal as relaxed in revTPSS", "program": "VASP 6.6.1", "in_general": "The harmonic frequencies at the zone centre of the primitive cell are calculated in the ground state's own method and magnetic order, for a metal or an insulator. They leave out the longitudinal shift, anharmonicity and the rest of the zone, so they can't show that a crystal is stable. Against 15 or more crystals' measurements, r²SCAN's and HSE06's highest frequency was typically 2 or 3% off, more if soft. Our DFT code gives the force constants, or VASP the forces on displaced atoms, from which our own scripts take them. The scripts impose the crystal's symmetry and the acoustic sum rule, and find the modes."}, "notes": ["Its times may leave out other runs that it had begun."], "structure": {"cell": {"a": 4.137}, "sites": [["Rb", "1a", 0, 0, 0], ["Co", "1b", 0.5, 0.5, 0.5], ["F", "3c", 0, 0.5, 0.5]], "relaxed_in": "revTPSS", "starting_structure": "a calculated one from the Materials Cloud three-dimensional crystals database, as copied in the data set Massive Atomic Diversity"}, "notes_on_the_results": {"notes": ["The electrons settled in another magnetic state."]}, "run_times": {"this_calculation": ["VASP, revTPSS forces in one displaced cell for Γ phonons, 2 runs (10 atoms, 112 k-points, spin-polarised): 9.1 to 71 min each on 16 vCPUs."]}}